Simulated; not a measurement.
{"material": "amorphous SiO₂", "defect": "Br in place of O", "method": "These results are calculated by density functional theory, in the hybrid HSE06 unless a key names another functional. The film is modelled by 6 periodic cells, with no surface, which were chosen from 12 for a low energy, a wide gap and few dangling bonds. First the learned potential PET-MAD-S 1.6 quenched them from the melt at about 80 K/ps, with springs to keep hot anions from pairing. r²SCAN then aged each by keeping whichever of over 100 local disturbances lowered it, and r²SCAN+rVV10 relaxed it to zero stress. Plain r²SCAN then relaxed its atoms once more. Each site is a random O atom of a cell. The film only relaxes about the defect, and isn't melted or annealed with it, so an impurity that was there during growth may be bonded otherwise. Our plane-wave PAW DFT code relaxed each charge at fixed volume and spin, first in r²SCAN (500 eV) from distorted starts and from the neighbouring charges' structures, and then in HSE06 (450 eV) from the best of those, at the k-point (¼, ¼, ¼), with Γ too for the band edges. Spin–orbit coupling and zero-point motion are left out. Charged cells have Kumagai and Oba's correction, and vertical levels that of Gake et al., both in our own code, with the film's dielectric constants from perturbation theory in r²SCAN, at Γ in one to three of its cells.", "known_error": "In our tests, mostly on vacancies, H and main-group guests in oxides and nitrides, a site's thermodynamic level in HSE06 moved by 0.05 eV in VASP at the same structures (root mean square), by 0.2 in a cell four times as large, and by 0.2 with 60% more starts, which moved a mean of six sites by 0.1. Most hardly moved, and a few by 1 eV or more. Those starts moved HSE06's vertical levels by 0.4 eV, and formation energies in both HSE06 and r²SCAN by 0.2, apart from two sites in Si₃N₄. Where we compared them, HSE06's gaps of such cells lay from about 1.5 eV under measured ones (SiO₂ and AlN) to about 1 over (Nb₂O₅), so whether a level near an edge is in a real film's gap isn't settled.", "check_against_measurements": "In HSE06, eleven vertical levels in amorphous oxides were 0.9 eV from measured absorption, photoemission and detrapping energies (root mean square), which misses our bar of 0.6, though an absorption also has the attraction that these leave out. The error in a change was 1.2 eV, against 2.1 for predicting none. HSE06's thermodynamic levels in two silicate glasses failed against redox potentials in melts: under 80% of pairs were in order, and changes were worse than predicting none. A melt compensates each charge and these cells don't, and the errors follow the defect's charge, by about 1 eV for each unit.", "warnings": ["Some of these results are doubtful; see the notes after them."], "definitions": "A level is the Fermi level at which two relaxed charges are equal in energy, whatever barrier lies between them. A vertical level keeps the atoms of its first charge, and has no attraction between electron and hole. Each method's edges are its own highest filled and lowest empty levels of the same cell with nothing added. They can be tail states, and they and the film's own traps can lie on the miscoordinated atoms that a fast quench leaves. U is the level at which a charge gains an electron less that at which it loses one. It is given only at sites where every carrier is on or beside the defect, so its mean needn't be the difference of the mean levels. A carrier counts as spread if under about half of it lies in a sphere of 15 atoms' volume. So small a cell can't hold a shallow, hydrogen-like state. A state with no unpaired electron is spin-restricted. Each method has its own state of each charge, which is the lowest that it found, except that one with a spread carrier has to be 0.7 eV lower to count, and one with a carrier trapped elsewhere 0.5 eV. Charges that weren't tried can be lower, as the film itself can trap further carriers. A bond is any contact within 0.45 Å of the covalent radii's sum that no third atom bridges at over 80°. Formation energies have the Fermi level at the method's own valence edge, and exchange atoms with solid Br₂ and O₂ molecules. They leave out what the glass itself gained, where undoing the defect shows a gain. An atom's spin or share is that in its Voronoi cell.", "charges_tried": ["+1", "0", "−1"], "site": "6 of 6", "place_angstrom": [8.44, 6.0, 4.28], "bonds_of_the_O_that_was_there_in_r2scan": "Si at 1.61, Si at 1.62 Å", "the_host_cells_atoms_by_number_of_bonds_in_r2scan": {"O": {"2": 72}, "Si": {"4": 36}}, "structure_before_relaxing_made_from_the_r2scan_host": {"lattice_angstrom": [[11.895, -0.315, -0.535], [-0.315, 11.763, -0.245], [-0.535, -0.245, 11.568]], "positions_angstrom": {"O1": [7.01, 2.31, 7.44], "O2": [3.79, 7.68, 5.48], "O3": [6.27, 6.72, 5.61], "O4": [5.13, 6.77, 0.76], "O5": [3.93, 9.84, 2.13], "O6": [6.2, 2.15, 0.77], "O7": [4.77, 0.91, 2.58], "O8": [8.99, 0.63, 6.83], "O9": [10.83, 5.07, 5.82], "O10": [11.4, 1.51, 8.77], "O11": [4.18, 3.23, 3.4], "O12": [0.66, 2.2, 5.0], "O13": [10.05, 10.08, 6.47], "O14": [0.04, 6.63, 8.41], "O15": [2.13, 10.5, 0.28], "O16": [8.41, 5.44, 6.81], "O17": [2.08, 1.24, 6.97], "O18": [3.14, 10.77, 6.29], "O19": [2.69, 3.73, 0.5], "O20": [10.22, 3.77, 8.01], "O21": [8.09, 3.7, -0.16], "O22": [11.34, 9.87, 0.41], "O23": [8.19, 1.07, -0.55], "O24": [7.39, 6.51, 1.95], "O25": [7.14, 1.1, 5.07], "O26": [2.71, 5.65, 10.67], "O27": [1.07, 5.8, 0.58], "O28": [11.13, 7.71, 5.82], "O29": [10.66, 0.18, 4.89], "O30": [2.34, 1.82, 2.39], "O31": [4.39, 5.68, 4.0], "O32": [10.57, 6.44, 10.13], "O33": [2.72, 7.92, 7.86], "O34": [10.15, 0.17, 10.63], "O35": [3.76, 1.35, 0.21], "O36": [8.92, 3.07, 5.81], "O37": [5.31, 3.92, 5.64], "O38": [3.78, 5.61, 7.1], "O39": [8.96, 4.37, 2.26], "O40": [5.44, 11.28, 0.52], "O41": [9.53, -0.34, 1.28], "O42": [0.64, 4.11, 9.96], "O43": [2.88, 8.02, 0.55], "O44": [6.59, 4.36, 3.34], "O45": [10.07, 8.13, 8.19], "O46": [5.7, 10.63, 5.77], "O47": [10.46, 4.79, 0.2], "O48": [4.04, 7.93, 10.1], "O49": [5.84, 2.22, 9.77], "O50": [2.49, 10.02, 9.41], "O51": [0.55, 3.34, 7.46], "O52": [2.68, 3.6, 5.96], "O53": [6.37, 9.0, 1.28], "O54": [4.45, 3.1, 7.88], "O55": [3.46, 1.0, 4.77], "O56": [0.42, 8.62, 10.13], "O57": [10.0, 2.28, 0.91], "O58": [5.52, 7.82, 3.32], "O59": [1.1, 1.72, 0.12], "O60": [11.25, 7.17, 1.14], "O61": [8.12, 10.59, 4.76], "O62": [6.15, 10.86, 3.13], "O63": [8.51, 7.96, 6.07], "O64": [1.36, 9.08, 2.39], "O65": [5.13, 0.51, 7.88], "O66": [4.7, 9.65, 8.07], "O67": [0.16, 11.23, 9.79], "O68": [-0.16, 0.5, 3.05], "O69": [0.94, 11.39, 4.85], "O70": [10.65, 9.41, 2.6], "O71": [1.41, 6.48, 6.14], "Si72": [6.69, 2.12, 11.11], "Si73": [2.58, 0.16, 5.86], "Si74": [11.22, 7.31, 8.96], "Si75": [-0.22, 8.99, 2.05], "Si76": [2.59, 9.38, 1.37], "Si77": [11.45, 6.03, 0.0], "Si78": [4.05, 4.07, 6.67], "Si79": [5.48, 10.26, 1.8], "Si80": [9.93, 8.48, 6.62], "Si81": [5.12, 0.99, 1.01], "Si82": [1.14, 10.05, 10.3], "Si83": [6.65, 11.24, 4.6], "Si84": [9.39, 3.79, 0.82], "Si85": [8.01, 1.81, 6.27], "Si86": [10.57, 10.74, 1.59], "Si87": [7.88, 6.53, 5.71], "Si88": [9.61, 0.86, 0.18], "Si89": [4.62, 10.83, 6.95], "Si90": [1.51, 4.69, 11.2], "Si91": [9.32, 11.23, 5.64], "Si92": [5.01, 7.03, 4.63], "Si93": [6.11, 7.49, 1.82], "Si94": [2.91, 6.91, 6.63], "Si95": [7.85, 5.31, 2.94], "Si96": [2.47, 2.16, 0.8], "Si97": [-0.25, 3.35, 8.85], "Si98": [0.13, 0.71, 4.62], "Si99": [1.46, 2.62, 6.36], "Si100": [9.59, 4.33, 6.61], "Si101": [5.17, 4.27, 4.07], "Si102": [5.61, 2.02, 8.21], "Si103": [-0.3, 0.79, 10.53], "Si104": [3.52, 8.88, 8.88], "Si105": [3.64, 1.73, 3.36], "Si106": [3.45, 6.96, 11.27], "Si107": [-0.07, 6.61, 6.78], "Br108": [8.44, 6.0, 4.28]}}, "gap_in_hse06_ev": 7.48, "gap_in_r2scan_ev": 6.37, "levels": [{"charges": "+1/0", "above_valence_edge_in_hse06_ev": 4.81, "below_conduction_edge_in_hse06_ev": 2.67, "above_valence_edge_in_r2scan_ev": 3.83, "notes_on_hse06": ["Here a carrier lies mainly on the film's atoms beyond the defect's first neighbours at charge 0, in a trap that the film has anyway or that the defect made."]}, {"charges": "0/−1", "above_valence_edge_in_hse06_ev": 4.59, "below_conduction_edge_in_hse06_ev": 2.89, "above_valence_edge_in_r2scan_ev": 3.76, "notes_on_hse06": ["Here a carrier lies mainly on the film's atoms beyond the defect's first neighbours at charge 0 and −1, in a trap that the film has anyway or that the defect made."]}, {"charges": "+1/−1", "above_valence_edge_in_hse06_ev": 4.7, "below_conduction_edge_in_hse06_ev": 2.78, "above_valence_edge_in_r2scan_ev": 3.8, "notes_on_hse06": ["Here a carrier lies mainly on the film's atoms beyond the defect's first neighbours at charge −1, in a trap that the film has anyway or that the defect made."]}], "states_in_hse06": [{"charge": "+1", "unpaired_electrons": 0, "lowest_of_the_charges_tried_at_fermi_levels": "below 4.70 eV", "formation_energy_in_r2scan_ev": 2.05, "correction_included_in_hse06_ev": 0.54, "bonds_of_the_added_Br": "Si at 2.29, Si at 2.36 Å", "unpaired_electrons_tried_in_either_method": [0], "starts": {"HSE06": 1, "r²SCAN": 7}, "largest_force_ev_per_angstrom": 0.025, "relaxed_positions_of_atoms_that_moved_over_0.15_angstrom": {"O4": [4.99, 6.75, 0.69], "O11": [4.44, 3.14, 3.43], "O13": [9.94, 10.16, 6.71], "O19": [2.79, 3.73, 0.36], "O21": [8.17, 3.6, -0.29], "O24": [7.19, 6.32, 1.74], "O26": [2.59, 5.71, 10.57], "O28": [10.9, 7.76, 6.03], "O30": [2.45, 1.94, 2.37], "O32": [10.66, 6.47, 10.31], "O37": [5.23, 4.0, 5.79], "O38": [3.63, 5.67, 7.15], "O39": [8.83, 4.19, 2.18], "O44": [6.73, 4.49, 3.68], "O45": [10.06, 8.22, 8.48], "O60": [11.33, 7.08, 1.31], "O63": [8.31, 8.1, 6.56], "O71": [1.28, 6.64, 6.2], "Si74": [11.26, 7.36, 9.12], "Si77": [11.51, 5.98, 0.13], "Si78": [3.94, 4.12, 6.77], "Si80": [9.83, 8.59, 6.94], "Si87": [7.77, 6.72, 6.0], "Si93": [6.0, 7.43, 1.74], "Si95": [7.77, 5.21, 2.74], "Si107": [-0.17, 6.7, 6.9], "Br108": [8.99, 6.7, 3.99]}}, {"charge": "0", "unpaired_electrons": 1, "carriers": "some trapped elsewhere in the film", "formation_energy_in_r2scan_ev": 5.88, "bonds_of_the_added_Br": "Si at 2.16 Å", "atoms_with_most_spin": [{"atom": "Si87", "spin": 0.73, "from_the_added_atom_angstrom": 3.6, "bonds": "O at 1.63, O at 1.64, O at 1.64 Å"}], "other_minima": [{"uncorrected_energy_over_this_in_hse06_ev": 0.44, "unpaired_electrons": 1}], "unpaired_electrons_tried_in_either_method": [1], "starts": {"HSE06": 3, "r²SCAN": 16}, "largest_force_ev_per_angstrom": 0.026, "relaxed_positions_of_atoms_that_moved_over_0.15_angstrom": {"O4": [4.98, 6.76, 0.71], "O6": [6.32, 2.05, 0.74], "O9": [10.77, 5.09, 5.96], "O11": [4.59, 3.12, 3.47], "O13": [9.96, 10.12, 6.64], "O19": [2.8, 3.74, 0.35], "O21": [8.17, 3.57, -0.41], "O23": [8.25, 0.95, -0.65], "O24": [7.14, 6.27, 1.81], "O26": [2.59, 5.73, 10.58], "O28": [10.95, 7.75, 6.0], "O30": [2.51, 2.02, 2.39], "O32": [10.64, 6.47, 10.26], "O34": [10.25, 0.06, 10.66], "O37": [5.28, 3.97, 5.83], "O38": [3.63, 5.62, 7.17], "O39": [8.71, 4.08, 2.1], "O44": [6.85, 4.51, 3.78], "O45": [10.06, 8.22, 8.43], "O49": [5.78, 2.04, 9.75], "O60": [11.37, 7.14, 1.25], "O63": [8.32, 8.06, 6.51], "O71": [1.28, 6.57, 6.19], "Si72": [6.73, 1.99, 11.02], "Si80": [9.81, 8.54, 6.86], "Si84": [9.37, 3.69, 0.69], "Si87": [7.36, 6.77, 6.81], "Si93": [5.99, 7.4, 1.79], "Si101": [5.33, 4.27, 4.25], "Si105": [3.79, 1.75, 3.35], "Si107": [-0.18, 6.67, 6.9], "Br108": [9.28, 6.59, 3.79]}}, {"charge": "−1", "unpaired_electrons": 0, "carriers": "some trapped elsewhere in the film", "lowest_of_the_charges_tried_at_fermi_levels": "above 4.70 eV", "formation_energy_in_r2scan_ev": 9.65, "correction_included_in_hse06_ev": 0.44, "bonds_of_the_added_Br": "Si at 2.45 Å", "shortest_new_or_shortened_unbridged_contacts_between_the_films_cations": ["Si87–Si95 at 2.38 Å"], "trapped_pairs": [{"what": "a pair of electrons", "mainly_on": [{"atom": "Si95", "share": 0.23, "from_the_added_atom_angstrom": 3.9, "bonds": "O at 1.62, O at 1.65, O at 1.65, Si at 2.38 Å"}, {"atom": "Si87", "share": 0.21, "from_the_added_atom_angstrom": 4.3, "bonds": "O at 1.62, O at 1.64, O at 1.64, Si at 2.38 Å"}]}], "unpaired_electrons_tried_in_either_method": [0, 2], "starts": {"HSE06": 1, "r²SCAN": 15}, "largest_force_ev_per_angstrom": 0.035, "relaxed_positions_of_atoms_that_moved_over_0.15_angstrom": {"O3": [6.35, 6.71, 5.42], "O8": [8.92, 0.5, 6.88], "O13": [9.92, 9.91, 6.5], "O14": [0.13, 6.54, 8.27], "O15": [2.07, 10.36, 0.15], "O16": [8.43, 5.29, 6.47], "O21": [8.06, 3.79, -0.01], "O22": [11.43, 9.99, 0.55], "O23": [8.18, 1.17, -0.42], "O24": [7.42, 6.62, 2.1], "O28": [11.33, 7.74, 5.82], "O29": [10.73, 0.13, 5.1], "O32": [10.57, 6.08, 9.83], "O36": [9.07, 2.91, 5.75], "O39": [8.95, 4.44, 2.41], "O45": [9.91, 7.79, 7.98], "O47": [10.39, 4.91, 0.28], "O49": [5.98, 2.34, 9.76], "O50": [2.31, 9.94, 9.29], "O56": [0.19, 8.56, 9.99], "O58": [5.39, 7.85, 3.24], "O60": [11.14, 7.54, 0.44], "O63": [8.71, 7.74, 5.58], "O68": [-0.22, 0.53, 3.21], "O71": [1.55, 6.38, 6.09], "Si74": [11.16, 7.12, 8.77], "Si77": [11.38, 6.08, -0.16], "Si80": [9.95, 8.3, 6.44], "Si82": [0.97, 9.96, 10.22], "Si84": [9.37, 3.89, 0.95], "Si87": [7.94, 6.34, 5.3], "Si95": [7.85, 5.39, 3.11], "Si100": [9.68, 4.25, 6.47], "Si107": [0.04, 6.57, 6.63], "Br108": [11.55, 6.6, 3.05]}}], "notes_on_the_results": {"warnings": ["HSE06 often shares a hole between two O in silica, as at five of our six sites of Al there, where spin resonance finds it on one."]}}